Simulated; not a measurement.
{"formula": "TiS2", "space_group": "R-3m", "property": "point defect", "of": {"defect": "interstitial S"}, "method": {"name": "DD-RSH-CAM supercell at one k-point, with the atoms held where r²SCAN+rVV10 left them after a search in PBEsol, and corrected for its size", "program": "VASP 6.6.1, with our DFT code for the band gap and the permittivities, our DFT code for the step to the valence-band top, and pydefect 0.10.1 for the correction", "known_error": "This sort of defect wasn't checked systematically, but donors' levels deeper than 0.1 eV were 0.4 eV from measured ones on average, and anion vacancies' 0.2 eV. Any check of this hybrid's levels against measurement, here or in the notes, used r²SCAN's step from the supercell's highest filled level to the valence-band top. None was repeated with the hybrid's own step, which is used here. That step is calculated in our DFT code, and is taken to be the same in VASP."}, "notes": ["Charges from +2 to −2 were calculated, in a supercell of 48 atoms whose images lie 10.1 Å apart. There, at one mean-value k-point, away from Γ, VASP relaxed twelve defect structures with PBEsol, and then, with r²SCAN+rVV10, the best at each charge that the defect held. A relaxation stops, often at its first step in the second functional, once it is predicted to gain under 4 meV more in the first or 8 meV in the second, and that gain is counted. One that runs out of steps may have up to 50 meV left. The size correction (after Kumagai and Oba) uses a static permittivity of 6 to 130 by axis.", "Only the nearest neighbours are listed, so longer bonds may be left out."], "caution": "The crystal's structure or ground state is in some doubt; see the notes after the results.", "values": {"host_band_gap_eV": 0.74, "stable_charges": [2, 0], "transition_levels": [{"charges": "+2/0", "above_valence_band_eV": 0.42, "below_conduction_band_eV": 0.32}]}, "structure": {"cell": {"a": 3.41, "c": 18.91}, "sites": [["Ti", "3a", 0, 0, 0], ["S", "6c", 0, 0, 0.4076]], "relaxed_in": "r²SCAN+rVV10", "starting_structure": "a calculated one from the Materials Project"}, "ground_state": {"method": "r²SCAN+rVV10", "program": "our DFT code", "energy_above_hull_meV_per_atom": 27, "magnetic_order": "none"}, "notes_on_the_results": {"notes": ["VASP then ran DD-RSH-CAM on three of the defect's structures and on the perfect cell, with the atoms held. Those are the states that were stable in r²SCAN or might become so, and the hybrid hasn't tested any other charge. The valence-band top is the perfect cell's highest level, moved by DD-RSH-CAM's own step from its k-point to the true top, and the gap of 0.7 eV is DD-RSH-CAM's by our DFT code. The step from the perfect cell's highest filled level to the valence-band top is 0.56 eV, by two DD-RSH-CAM runs in our DFT code on r²SCAN+rVV10's structures: the perfect supercell at its one k-point, and the crystal's own cell on a k-mesh. Having only one k-point shifts that level, usually downwards through the exact exchange, and counting the step from it cancels that error. DD-RSH-CAM's share of exact exchange falls from 100% at short range to 7% at long range, which is the inverse of the crystal's electronic permittivity, and is half way between at 0.4 Å. Where a band edge is made of d levels whose shell isn't full, DD-RSH-CAM's gap can be far too wide: by 1 to 3 eV in the monoxides from MnO to NiO (Liu et al., 2020, J. Phys.: Condens. Matter 32, 015502). In our tests it is 0.7 eV too wide in TiO₂, whose shell is empty, and in LiCoO₂, whose cobalt has no moment, it is 6.5 eV where HSE06 gives 4.2.", "As the Fermi level rises through the gap, the defect's charge goes from +2 to 0. (+2/0) lies 0.42 eV above the valence-band top and 0.32 eV below the conduction-band bottom. It takes more than one electron at once (negative U), and there the charge +1 lies 0.30 eV higher by a hydrogen-like estimate. No negative state was found to be stable in the gap.", "Counting from the valence-band top, the study from r²SCAN+rVV10's energies, in HSE06's gap of 0.7 eV, has (+2/0) at 0.37 eV. That puts (+2/0) 0.28 eV below HSE06's conduction-band bottom.", "At a charge of 0, it has 1 S at 2.02 Å, and one S atom has moved 1.2 Å away from it. At a charge of +2, it has 2 S at 2.07 Å.", "The remaining notes are on the crystal's structure and ground state.", "The crystal's relaxation moved far from the starting structure.", "The crystal lies 27 meV per atom above another structure of this formula, one from the Materials Project in space group P-3m1.", "In r²SCAN+rVV10, a gap as narrow as this crystal's is often half the real one, or less."]}, "run_times": {"this_property": ["Our DFT code, r²SCAN DFPT permittivity and Born charges with their ground state (3 atoms, 722 k-points, 3,136-point k-mesh for the density and further k-points of its own for the field's response): 64 s on 4 vCPUs (AMD EPYC).", "Our DFT code, RPA@r²SCAN dielectric matrix at one q-point with its ground state (3 atoms, 16 k-points, 570 empty bands, 150 eV screening cutoff): 4 s on 4 vCPUs (AMD EPYC).", "Our DFT code, DD-RSH-CAM single point, 2 runs (3 atoms, 256 k-points): 14 to 18 s each on 16 vCPUs (AMD EPYC).", "Our DFT code, DD-RSH-CAM's screened stand-in single point with band energies (3 atoms, 256 k-points, bands at 1 k-point): 16 s on 16 vCPUs (AMD EPYC).", "Our DFT code, r²SCAN single point, 2 runs (3 atoms): 5 s (196 k-points) and 6 s (722 k-points) on 4 vCPUs (AMD EPYC).", "Our DFT code, r²SCAN single point with band energies, 3 runs (3 atoms, 432 k-points): from 5 s (bands at 8 k-points) to 7 s (bands at 214 k-points) on 4 vCPUs (AMD EPYC), summing to 17 s.", "Our DFT code, HSE06 single point with band energies (3 atoms, 256 k-points, bands at 1 k-point): 15 s on 16 vCPUs (AMD EPYC).", "Our DFT code, HSE06 single point (3 atoms, 256 k-points): 9 s on 16 vCPUs (AMD EPYC).", "Our DFT code, r²SCAN DFPT Γ-point phonons, permittivity and Born charges with their ground state (3 atoms, 722 k-points, 3,136-point k-mesh for the density and further k-points of its own for the field's response): 26 s on 16 vCPUs (AMD EPYC).", "pydefect, finite-size charge corrections, 12 runs: 3 to 4 s each on 4 vCPUs (AMD EPYC), summing to 41 s.", "Our DFT code, DD-RSH-CAM single point of the perfect supercell for the step to the valence-band top (48 atoms, 1 k-point): 24 s on 16 vCPUs (Intel Xeon).", "Our DFT code, DD-RSH-CAM single point with band edges for the step to the valence-band top (3 atoms, 324 k-points): 20 s on 16 vCPUs (Intel Xeon).", "Its runs, timed or not, include those on the perfect crystal, and the semilocal search for the defect's structures."]}}